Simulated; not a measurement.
{"formula": "C14H28N2O12Zn", "space_group": "P-1", "property": "band gap under pressure", "method": {"name": "r²SCAN+rVV10, from cells of slightly less and more volume with the shape and atoms relaxed, at 0 K", "program": "dft", "known_error": "In our tests of r²SCAN on nine mostly stiff crystals without moments, the gap's dE/d ln V was on average 1.0 eV from the measured one and its dE/dP 7 meV per GPa, though a soft crystal's error per GPa can be many times that."}, "notes": ["Its molecules, chains or layers are only weakly bound to one another, so the modulus, and any slope per GPa, is rough.", "The remaining notes are on the crystal's structure and ground state.", "The gap in r²SCAN+rVV10 is typically 20 to 30% too narrow, by our tests."], "caution": "Some of these results are doubtful; see the notes after them.", "structure": {"cell": {"a": 6.859, "b": 7.723, "c": 9.69, "alpha": 79.41, "beta": 87.37, "gamma": 70.91}, "sites": [["N", "2i", 0.0409, 0.8051, 0.1882], ["H", "2i", 0.0652, -0.0183, 0.6981], ["H", "2i", 0.0945, 0.1822, 0.4771], ["H", "2i", 0.1145, 0.353, 0.3014], ["H", "2i", 0.1381, 0.5754, 0.0913], ["H", "2i", 0.2418, 0.1933, 0.0174], ["H", "2i", 0.2454, 0.0882, 0.1723], ["H", "2i", 0.3053, 0.7638, 0.8693], ["H", "2i", 0.3984, 0.816, 0.9984], ["H", "2i", 0.3597, 0.4049, 0.5877], ["H", "2i", 0.3742, 0.3827, 0.8411], ["H", "2i", 0.39, 0.6236, 0.3654], ["H", "2i", 0.4155, 0.9025, 0.4073], ["H", "2i", 0.4381, 0.1745, 0.812], ["H", "2i", 0.5069, 0.0552, 0.3343], ["Zn", "1a", 0, 0, 0], ["C", "2i", 0.0097, 0.5634, 0.4349], ["C", "2i", 0.022, 0.1308, 0.6926], ["C", "2i", 0.0391, 0.2453, 0.5684], ["C", "2i", 0.0756, 0.4981, 0.3096], ["C", "2i", 0.0893, 0.6224, 0.19], ["C", "2i", 0.3996, 0.6403, 0.6512], ["C", "2i", 0.4748, 0.476, 0.576], ["O", "2i", 0.1525, 0.1582, 0.0926], ["O", "2i", 0.2871, 0.8627, 0.9269], ["O", "2i", 0.3435, 0.6051, 0.7767], ["O", "2i", 0.3975, 0.7992, 0.5892], ["O", "2i", 0.3991, 0.2504, 0.8859], ["O", "2i", 0.4314, 0.9734, 0.3148]], "relaxed_in": "r²SCAN+rVV10", "starting_structure": "a measured one from the Crystallography Open Database"}, "values": {"gap_slope_with_pressure_meV_per_GPa": 1.8, "gap_slope_with_log_volume_eV": -0.03, "least_direct_gap_slope_with_log_volume_eV": -0.36, "hydrostatic_bulk_modulus_GPa": 18.2}, "ground_state": {"method": "r²SCAN+rVV10", "program": "dft", "energy_above_hull_meV_per_atom": 96, "band_gap_eV": 2.94, "magnetic_order": "none"}, "notes_on_the_results": {"notes": ["With 2% less and more volume (steps of 0.02 in ln V), and the shape and atoms relaxed, the pressure changes by +0.39 and −0.34 GPa, which is a bulk modulus of 18.2 GPa. Each 1% of volume changes a by 0.56%, b by 0.24% and c by 0.07%, and the angles too.", "The r²SCAN+rVV10 gap changes by −3 meV when squeezed and by −4 meV when stretched, so dE/d ln V is −0.03 eV and dE/dP is 1.8 meV per GPa. The two sides differ, so that slope is rough.", "The least direct gap changes by +4 meV when squeezed and by −10 meV when stretched, so its dE/d ln V is −0.36 eV and its dE/dP is 19.7 meV per GPa. The two sides differ, so that slope is rough.", "A slope of under 1 eV in the volume is within the method's error, so even its sign is unsure.", "The remaining notes are on the crystal's structure and ground state.", "Its volume ends 7% smaller than in the measured structure from which it began. The calculation leaves out thermal and zero-point expansion."]}, "run_times": {"this_property": ["r²SCAN+rVV10 relaxation in a fixed cell, 11 runs (57 atoms, 90 k-points): from 21 s (1 step) to 86 s (10 steps) on 16 vCPUs (AMD EPYC), summing to 10 min.", "r²SCAN+rVV10 single point with band energies, 3 runs (57 atoms, 24 k-points, bands at 49 k-points): 9 to 17 s each on 16 vCPUs (AMD EPYC), summing to 40 s.", "Together these used 3.0 vCPU-hours."]}}